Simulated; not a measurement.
{"formula": "Mn3Cr3Ti2O16", "space_group": "P1", "property": "Bader charges", "method": {"name": "r²SCAN+U (U = 1.7 eV on Mn, 1 eV on Cr and 1.4 eV on Ti), with Bader's analysis of the density", "program": "our DFT code", "known_error": "In our tests on over 100 crystals, our DFT code's and VASP's mean charges of an element differed by 0.01 e in the median, and by about 0.3 e at most, in perchlorates, where our DFT code's match a calculation with all the electrons."}, "notes": ["Sites are numbered by element in the order of the structure's list, and are given only where an element's atoms differ by 0.05 e or more.", "A Bader charge is not an oxidation state: in a salt it's usually smaller, and in an alloy it also counts how the atoms share the space.", "Our own script averages the atoms' charges, and gives any maximum of the density on a bond between two like atoms of a non-metal or metalloid to those atoms.", "The remaining notes are on the crystal's structure and ground state.", "In our tests on oxides, the gap in r²SCAN with a U missed measured ones by 0.5 eV on average, and was about as often too wide as too narrow.", "r²SCAN+U can choose the wrong magnetic order, or give one to a crystal that really has none.", "With a U, an order of the d orbitals can distort a crystal far more than it really does."], "caution": "The crystal's structure or ground state is in some doubt; see the notes after the results.", "structure": {"cell": {"a": 5.709, "b": 5.716, "c": 8.939, "alpha": 89.47, "beta": 89.54, "gamma": 60.46}, "sites": [["Mn", "1a", 0, 0, 0], ["Mn", "1a", 0.1738, 0.1781, 0.5028], ["Mn", "1a", 0.5077, 0.9976, 0.9989], ["Cr", "1a", 0.1711, 0.6713, 0.4883], ["Cr", "1a", 0.4955, 0.4991, 0.0043], ["Cr", "1a", 0.6747, 0.6781, 0.5102], ["Ti", "1a", 0.0008, 0.4839, 0.2205], ["Ti", "1a", 0.6888, 0.173, 0.7219], ["O", "1a", 0.0064, 0.0061, 0.6116], ["O", "1a", 0.0228, 0.5016, 0.611], ["O", "1a", 0.1731, 0.1594, 0.1128], ["O", "1a", 0.1743, 0.6609, 0.1097], ["O", "1a", 0.2999, 0.3544, 0.3734], ["O", "1a", 0.3335, 0.8383, 0.8966], ["O", "1a", 0.3376, 0.8435, 0.4026], ["O", "1a", 0.3835, 0.3097, 0.8805], ["O", "1a", 0.5128, 0, 0.6107], ["O", "1a", 0.5166, 0.5016, 0.6085], ["O", "1a", 0.6703, 0.6571, 0.1087], ["O", "1a", 0.6747, 0.153, 0.1106], ["O", "1a", 0.8184, 0.8733, 0.8779], ["O", "1a", 0.8211, 0.311, 0.88], ["O", "1a", 0.8642, 0.3557, 0.383], ["O", "1a", 0.8642, 0.7888, 0.3757]], "relaxed_in": "r²SCAN+U (U = 1.7 eV on Mn, 1 eV on Cr and 1.4 eV on Ti)", "starting_structure": "a calculated one from the Materials Project"}, "values": {"mean_charges_e": {"Mn": 2.0, "Cr": 2.07, "Ti": 2.4, "O": -1.06}, "charges_of_unlike_sites_e": {"O1": -1.12, "O2": -1.04, "O3": -1.12, "O4": -1.1, "O5": -1.04, "O6": -1.03, "O7": -1.01, "O8": -1.02, "O9": -1.09, "O10": -1.11, "O11": -1.12, "O12": -1.03, "O13": -1.02, "O14": -1.05, "O15": -1.05, "O16": -1.04}, "mean_basin_volumes_Å3": {"Mn": 6.7, "Cr": 6.9, "Ti": 6.9, "O": 12.4}}, "ground_state": {"method": "r²SCAN+U", "program": "our DFT code", "energy_above_hull_meV_per_atom": 101, "magnetic_order": "ferromagnetic"}, "notes_on_the_results": {"notes": ["The remaining notes are on the crystal's structure and ground state.", "The crystal's relaxation began in space group Cm with 24 atoms in the primitive cell, and didn't keep that symmetry."]}, "run_times": {"this_property": ["Our DFT code, r²SCAN+U single point with Bader charges (24 atoms, 196 k-points, spin-polarised): 2.9 min on 16 vCPUs (Intel Xeon)."]}}